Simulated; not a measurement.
{"formula": "CaLaAgGa", "space_group": "F-43m", "property": "relaxed structure and formation energy", "method": {"name": "r²SCAN", "program": "dft", "known_error": "On alloys and other crystals with few anions or none in our tests, it missed measured formation enthalpies by 0.05 eV per atom and volumes by 1.5% on average. Its competing phases and elements may have used any of our builds. Put on one zero, their energies agreed within 0.13 meV per atom in nine of ten, but about one magnetic run in fifty ended in another state."}, "notes": ["A learned potential took the relaxation's first steps, and DFT finished it. No distortion of lower symmetry was looked for, except any that an order of spins or orbitals brings, so the crystal may be unstable against one.", "The hull is built from a list of measured and predicted phases of these elements, in the same method. Most of those were relaxed by a learned potential and then loosely by DFT, which in a few left the potential's cell as it was.", "In our tests the cohesive energies of 22 transition metals missed by 0.4 eV per atom on average, and a compound carries its elements' errors in proportion.", "The states at the Fermi level are averaged over about 0.1 eV.", "Our list of phases has no other structure of this formula, so none was compared."], "values": {"formation_energy_eV_per_atom": -0.463, "energy_above_hull_meV_per_atom": 35, "cohesive_energy_eV_per_atom": 3.39, "band_gap_eV": 0.0, "states_at_fermi_level_per_eV_per_atom": 0.7, "unenhanced_sommerfeld_coefficient_mJ_per_K2_per_mol_of_atoms": 1.65, "density_g_per_cm3": 5.67, "volume_Å3_per_atom": 26.1, "magnetic_order": "none", "dimensions_of_bonding": 3, "is_polar": false, "nearest_neighbours_Å": {"Ca–Ag": 3.24, "La–Ag": 3.24, "La–Ga": 3.24}, "neighbours": {"Ca": "4 Ag at 3.24 Å, 4 Ga at 3.24 Å and 6 La at 3.74 Å", "La": "4 Ag at 3.24 Å, 4 Ga at 3.24 Å and 6 Ca at 3.74 Å", "Ag": "4 Ca at 3.24 Å and 4 La at 3.24 Å", "Ga": "4 La at 3.24 Å and 4 Ca at 3.24 Å"}, "shortest_distances_of_other_pairs_Å": {"Ag–Ga": 3.74}, "lowest_mixture_of_other_formulas": [{"formula": "CaAg", "space_group": "Cmcm", "share_of_atoms": 0.5, "formation_energy_eV_per_atom": -0.306, "structure_is_from": "the Materials Project"}, {"formula": "LaGa", "space_group": "Cmcm", "share_of_atoms": 0.5, "formation_energy_eV_per_atom": -0.69, "structure_is_from": "the Materials Project"}], "energy_above_that_mixture_meV_per_atom": 35}, "structure": {"cell": {"a": 7.475}, "sites": [["Ca", "4a", 0, 0, 0], ["La", "4b", 0.5, 0.5, 0.5], ["Ag", "4c", 0.25, 0.25, 0.25], ["Ga", "4d", 0.75, 0.75, 0.75]], "relaxed_in": "r²SCAN", "before_relaxation": {"source": "a calculated one from the Alexandria database", "space_group": "F-43m", "cell": {"a": 7.5}, "sites": [["Ca", "4a", 0, 0, 0], ["La", "4b", 0.5, 0.5, 0.5], ["Ag", "4c", 0.25, 0.25, 0.25], ["Ga", "4d", 0.75, 0.75, 0.75]]}}, "notes_on_the_results": {"notes": ["The formation energy is relative to fcc Ca, double hcp La, fcc Ag and α-Ga.", "No lower state came from starting with parallel or opposed spins."]}, "run_times": {"relaxation_and_ground_state": ["The learned potential PET-MAD, first guess at the structure, which DFT may not use (4 atoms): 11 s on 4 vCPUs (Intel Xeon).", "r²SCAN single point, 9 runs: from 6 s (4 atoms, 7×7×7 k-mesh, light settings) to 28 s (8 atoms, 256 k-points, spin-polarised, light settings) on 4 vCPUs (AMD EPYC), summing to 1.8 min.", "r²SCAN relaxation, 2 runs (4 atoms): 9 s (7×7×7 k-mesh, 4 steps) and 20 s (13×13×13 k-mesh, 3 steps) on 4 vCPUs (AMD EPYC).", "r²SCAN single point with band energies (4 atoms, 432 k-points, bands at 83 k-points): 12 s on 4 vCPUs (AMD EPYC).", "Together these used 10 vCPU-minutes."]}}